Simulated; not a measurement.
{"series": "Core levels of the products of the adsorption of the compounds MH4 on bare Cu(111)", "what_changes": "the central atom M", "about": "These values are gathered from the members' own records, and the series may have further members that aren't given here. A pair of members is compared in the methods that have both. The methods disagree on it if two put it in opposite orders, each by more than any stated margin, and it's otherwise too close to tell if one is within that margin. Signs are counted likewise. A percentage is null where the mean size is within the margin. Agreement between methods doesn't show that they're right.", "quantities": [{"quantity": "shift from the substrate's own line, of a surface atom that the species has changed, in eV", "methods_and_checks": ["Plane-wave PAW DFT in VASP 6.6.1, as the difference of total energies with and without a core hole, corrected on a surface for the hole's periodic images. Each functional takes the same structure, which r²SCAN+rVV10 in our DFT code relaxed, mostly from a learned potential's proposal. Each element's binding energies are tied to one measured line, so the functionals' agreement on their size shows little, and it's their changes between members that test them. The runs have a frozen core, and on our test molecules r²SCAN's 2p shifts of Al, Si, P and S were on average 6 to 7% larger than all-electron PySCF's, by up to 0.6 eV, and some metals' were off by as large a share or more. A small shift whose initial- and final-state parts nearly cancel can be off by a larger one. A member with unlike atoms of an element gives the sort that its note names. Unless the quantity names an element, that atom can be of another element from one member to the next, as the one that binds comes first. Outside metals each face has its own zero, its vacuum level, so a change of binding energy between faces includes that of their potentials, and spectra wouldn't show it as it stands. Members can differ in their site and coverage, and their own records have the known errors."], "members": [{"member": "GeH4", "note": "2p3/2 of surface Cu bonded to 9 Cu, and to Ge of the species; its sort is unchecked against measurements", "r²SCAN": -0.1, "RPBE": -0.09, "PBEsol": -0.1}, {"member": "SnH4", "note": "2p3/2 of surface Cu bonded to 9 Cu, and to Sn of the species; its sort is unchecked against measurements", "r²SCAN": 0.02, "RPBE": 0.02, "PBEsol": 0.02}], "agreement": {"margin": 0.1, "all methods": {"on_each_member's_sign": {"agree": 0, "disagree": 0, "too_close_to_tell": 2}, "on_each_pair's_order": {"agree": 1, "disagree": 0}}, "RPBE against r²SCAN": {"on_each_member's_sign": {"agree": 0, "disagree": 0, "too_close_to_tell": 2}, "on_each_pair's_order": {"agree": 1, "disagree": 0}, "mean_difference": 0.005, "mean_absolute_difference_as_percent_of_the_mean_size": null, "mean_absolute_difference_in_changes_between_members_as_percent_of_their_mean_size": 8.3}, "PBEsol against r²SCAN": {"on_each_member's_sign": {"agree": 0, "disagree": 0, "too_close_to_tell": 2}, "on_each_pair's_order": {"agree": 1, "disagree": 0}, "mean_difference": 0.0, "mean_absolute_difference_as_percent_of_the_mean_size": null, "mean_absolute_difference_in_changes_between_members_as_percent_of_their_mean_size": 0.0}}}]}